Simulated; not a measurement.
{"what": "Modifying a surface, as before an etch: added HF, on Ge(111), with one H on each top Ge atom", "coverage": "1 HF molecule in the cell, which is 0.8 per nm², or 1/9 for each (1×1) cell of the unreconstructed face", "series": "The coverage changes, through 1, 2, 3, 4 and 6 in the cell.", "method": "Plane-wave PAW DFT in our DFT code, with a smooth cutoff centred on 570 eV, a Γ-centred 3×3 mesh, a dipole correction, and Gaussian smearing of 0.02 eV, extrapolated to zero. Slabs and gases were relaxed in r²SCAN+rVV10. RPBE, rev-vdW-DF2 and HSE06 are single points on the r²SCAN+rVV10 structures and lattice, and of those only rev-vdW-DF2 has dispersion. The cell keeps the untreated lattice, so a modified layer can be strained. Energies have no zero-point, thermal or spin–orbit terms, and none is a barrier. Each slab's energy had a search for lower electronic states, spin-polarised ones included (a lighter one in HSE06). Each gas is the lowest of a few shapes, in each functional's own lowest spin, which needn't be the measured ground state.", "starting_surface": "Ge₅₄H₁₈, over 124.7 Å². The slab was cut from the bulk crystal, with 3 bilayers and an H-capped back. The lowest bilayer and its H are held.", "search": "Basin hopping with short anneals, on the learned potentials PET-MAD-XS and PET-MAD-S (1.6), which have no spin, tried 4,570 structures, with the added atoms on the surface, in its bonds and beneath it. The lowest structures on like materials and with other added elements were also tried here, first on a learned potential. The surface's own atoms could move, but none was added or lost. A structure didn't count if a molecule had come off (but for a hydride that hydrogen bonds hold), if two like added atoms had bonded, if one lay among the held atoms, or if it stood over 6 Å above the starting top. DFT calculated 11 of them and relaxed 9, with PET-MAD-S choosing the optimiser's steps. The lowest in this cell needn't be the real surface's form, nor one that it can reach.", "known_errors": "This kind's check against measurements passed for structures, and missed for energies and levels. In r²SCAN+rVV10, 25 bond lengths of adatoms on metals, Si and Ge were off by a mean 1.3% (0.03 Å), and the commonest site was right in all 30 layers, though for I on Ni(100) the lowest structure was a rebuilt one, and not the measured overlayer. It overbound H, O, Cl and I on metals by a mean 12% of the bond to the free atom (0.41 eV in 14 cases, against a mark of 8%), and by 28% in the four with a halogen. On those 14, rev-vdW-DF2 erred by 12% and RPBE by 5%. They take the lowest calculated coverage, which can be below the measured one. In r²SCAN+rVV10, eight changes of a work function, ionisation energy or electron affinity were off by a mean 38% (0.51 eV, against a mark of 25%), and 11 of 12 measured signs were right. The largest error was 87% (2.6 eV), for O on diamond, where the search found a rebuilt layer that the real surface needn't have. No binding energy was checked on a semiconductor. Against nine measured enthalpies of reactions among main-group gases, the bare electronic energies were off by a mean 2% (0.16 eV) in r²SCAN+rVV10, 8% in RPBE, 5% in rev-vdW-DF2 and 2% in HSE06. Against four of tungsten's fluorides, which also lack spin–orbit coupling, r²SCAN+rVV10 overbound by a mean 7% (0.9 eV). Removal energies haven't been checked against measurements, and aren't etch rates. They can jump by several eV between coverages, with how well the hole heals. Of about 1,600 whose remaining atoms another calculation also reached, a fifth were over 10% lower with the rest in its lowest known form. RPBE's removal energies can be far below the others'. In one test each on Si, TiN and HfO₂, relaxing the slabs in RPBE at its own volume raised them by 1, 5 and 19% (up to 0.65 eV), which closed under a fifth of that difference. A second search, twice as hard and from another seed, ended over 0.05 eV a cell above or below the first in 3 of 78 plain overlayers, and in 33 of 76 rebuilt layers. Those 33 differed by a median 3% of the mean reaction energy (0.04 eV), and four by over 10%. On the same structures and one k-point, VASP differed from our DFT code by a mean 0.7% in both 173 reaction energies (0.01 eV) and 100 removal energies (0.03 eV). Lower structures can still have been missed. A rebuilt layer's shift of levels depends on the structure that its search ended in, which all the methods share. In 76 such layers a second search moved it by a mean 22% (0.24 eV) in r²SCAN+rVV10, and by up to 2 eV, with a change of sign. It moved 78 plain overlayers' shifts by a mean 4%, and seven of those by 0.05 to 0.5 eV.", "lowest_structure_in_r²SCAN+rVV10": "Back bonds broken in the cell: 1. Added atoms that lie beneath a neighbour: 0. Atoms other than H, N, O, S and halogens that lie over 1.2 Å from the starting places that they best match: 1 Ge (up to 1.4 Å). Still whole: 0 of the 1 HF. A whole HF that only dispersion holds didn't count, and would probably be lower.", "reaction_energies_eV (negative is downhill)": [{"reaction": "HF(g) → HF(surface, split or whole)", "mean_from_the_starting_surface": {"r²SCAN+rVV10": 0.26, "RPBE": 0.46, "rev-vdW-DF2": 0.27, "HSE06": 0.48}, "methods_on_its_sign": "they agree"}], "taking_off_an_atom": {"about": "The energy to take one atom of the surface into the gas, alone or with ligands from within 5 Å. PET-MAD-S ranked up to 12 unlike atoms that have enough within that reach, mostly with only their own and the nearest others, and DFT relaxed what the easiest of those left behind. That had no further search, so each value is an upper bound on its reaction's energy in this cell. A lone atom was taken from a modified site. Bonds and moves are net changes, since a like atom can drop into the hole. Only these products were tried.", "from_this_surface": [{"leaves_as": "GeF(g)", "its_unpaired_electrons_in_r²SCAN+rVV10": 1, "energy_eV": {"r²SCAN+rVV10": 4.53, "RPBE": 3.32, "rev-vdW-DF2": 3.75, "HSE06": 4.32}, "methods_on_the_sign": "they agree", "bonds_cut": {"Ge–Ge": 3, "Ge–H": 1, "Ge–F": 1}, "net_bonds_gained_by_the_rest": {"Ge–H": 2}, "its_ligands": "It had none of its 1 ligand, and took 1 from other atoms.", "atoms_tried": 2, "largest_move_of_the_rest_Å": 2.1, "doubts": ["Some of these results are doubtful; see the notes after them."], "with_the_rest_in_its_lowest_known_form": {"about": "Another calculation reached a lower structure of the remaining atoms, by taking GeH₃ off the surface with added H (4 in the cell). Getting there from this one may take several hops, which weren't calculated.", "energy_eV": {"r²SCAN+rVV10": 3.44, "RPBE": 2.51, "rev-vdW-DF2": 2.94, "HSE06": 3.22}, "doubts": ["Some of these results are doubtful; see the notes after them."], "notes_on_the_results": {"doubts": ["It has little or no gap in r²SCAN+rVV10, and the mesh was chosen for a slab with one."]}}, "notes_on_the_results": {"doubts": ["It has little or no gap in r²SCAN+rVV10, and the mesh was chosen for a slab with one."]}}], "from_the_starting_surface": [{"leaves_as": "GeH(g)", "its_unpaired_electrons_in_r²SCAN+rVV10": 1, "energy_eV": {"r²SCAN+rVV10": 5.63, "RPBE": 4.2, "rev-vdW-DF2": 4.74, "HSE06": 5.51}, "methods_on_the_sign": "they agree", "bonds_cut": {"Ge–Ge": 3}, "its_ligands": "It had 1 of its 1 ligand already.", "atoms_tried": 2, "largest_move_of_the_rest_Å": 0.19, "doubts": ["Some of these results are doubtful; see the notes after them."], "notes_on_the_results": {"doubts": ["It has little or no gap in r²SCAN+rVV10, and the mesh was chosen for a slab with one."]}}]}, "the_modified_layer": {"about": "All in r²SCAN+rVV10, as means over each group. For the surface's own atoms, two numbers are the values before and after the modification. Bonds are judged by distance. A back bond joins two of the starting surface's atoms, other than H and terminal groups, and counts as broken once it's 25% longer or another atom has gone into it. ICOHP (more negative for a stronger covalent bond, and not a bond energy) and the bond order ICOBI come from our DFT code's own, still provisional projection, and compare only between bonds of the same elements. Bader's charges are left out where their basins are in doubt. Löwdin's depend on the projection, and show only trends.", "added_atoms": [{"atoms": "1 F, bonded to 1 Ge", "height_over_those_Å": 1.77, "Bader_charge_e": -0.73, "Löwdin_charge_e": -0.5, "F–Ge": {"length_Å": 1.774, "ICOHP_eV": -6.48, "ICOBI": 0.63}}, {"atoms": "1 H, bonded to 1 Ge", "height_over_those_Å": 1.55, "Bader_charge_e": -0.35, "Löwdin_charge_e": -0.07, "H–Ge": {"length_Å": 1.55, "ICOHP_eV": -5.87, "ICOBI": 0.86}}], "lowest_and_highest_added_atom_over_the_starting_top_Å": [-3.32, 0.8], "mean_distance_to_the_nearest_like_added_atom_Å": {"F": 12.0, "H": 12.0}, "the_surface's_atoms": [{"atoms": "1 Ge, bonded to 1 F of the added atoms", "rise_Å": 1.35, "Bader_charge_e": [0.0, 0.67], "change_of_Löwdin_charge_e": 0.55, "back_bonds_an_atom": {"before": 4.0, "kept": 3.0, "broken": 1.0}, "kept_back_bonds": {"to": "Ge", "length_Å": [2.438, 2.468], "ICOHP_eV": [-5.29, -5.26], "ICOBI": [0.904, 0.865]}}, {"atoms": "1 Ge, bonded to 1 H of the added atoms", "rise_Å": -0.11, "Bader_charge_e": [0.0, 0.28], "change_of_Löwdin_charge_e": 0.08, "back_bonds_an_atom": {"before": 4.0, "kept": 3.0, "broken": 1.0}, "kept_back_bonds": {"to": "Ge", "length_Å": [2.449, 2.436], "ICOHP_eV": [-5.25, -5.33], "ICOBI": [0.889, 0.903]}}], "broken_back_bonds_in_the_cell": 1}, "levels_eV": {"about": "The edges are the highest filled and lowest empty levels on the mesh, from the vacuum over the top face. The whole slab's are often states of its untreated back, so the upper half's take only levels with a third or more of their weight above about the starting slab's middle, and can jump by 1 eV or more as a level crosses that share. They are a thin slab's, which may be surface states, and aren't the bulk's ionisation energy or electron affinity.", "edges": {"r²SCAN+rVV10": {"before": {"whole_slab": [-4.54, -3.73], "upper_half": [-4.54, -3.73]}, "after": {"whole_slab": [-5.05, -4.23], "upper_half": [-5.05, -4.23]}}, "HSE06": {"before": {"whole_slab": [-4.7, -3.52], "upper_half": [-4.7, -3.52]}, "after": {"whole_slab": [-5.24, -4.04], "upper_half": [-5.24, -4.04]}}}, "rise_of_the_vacuum_level_over_the_held_atoms'_potential": {"r²SCAN+rVV10": 0.49, "RPBE": 0.48, "rev-vdW-DF2": 0.48, "HSE06": 0.52}}, "other_structures": {"others_that_r²SCAN+rVV10_relaxed_to_within_0.01_to_0.2_eV_a_cell": 4, "some_with_other_sites_or_bonds (which needn't be the next lowest)": [{"r²SCAN+rVV10_energy_above_this_one_eV_a_cell": 1.6, "added_atoms": "1 F bonded to 1 Ge; 1 H bonded to 1 Ge. Broken bonds of the surface's own: 0."}]}, "structure": {"about": "Relaxed in r²SCAN+rVV10, in Cartesian Å, and without its 27 deepest atoms.", "cell": [[12.0, 0.0, 0.0], [-6.0, 10.392, 0.0], [0.0, 0.0, 30.0]], "added": ["F -2.00 8.08 13.18", "H -2.00 8.08 9.05"], "others": ["H 7.44 6.61 12.48", "H 0.56 6.61 12.48", "H 4.00 0.65 12.48", "H -2.00 3.47 12.37", "H 8.00 0.00 12.37", "H 12.00 0.00 12.37", "H 4.00 6.94 12.35", "H 1.99 3.46 12.35", "H 6.01 3.46 12.35", "Ge -2.00 8.08 11.40", "Ge 7.89 6.86 11.03", "Ge 0.11 6.86 11.03", "Ge 4.00 0.13 11.03", "Ge 10.00 3.46 10.83", "Ge 8.00 0.00 10.83", "Ge 12.00 0.00 10.83", "Ge 4.00 6.94 10.81", "Ge 6.01 3.46 10.81", "Ge 1.99 3.46 10.81", "Ge 4.00 4.62 10.05", "Ge -0.01 4.63 10.04", "Ge 8.01 4.63 10.04", "Ge 1.98 8.09 10.04", "Ge 6.01 8.09 10.04", "Ge 6.00 1.14 10.04", "Ge 2.00 1.14 10.04", "Ge 10.00 1.16 10.04", "Ge 4.00 4.62 7.61", "Ge 8.00 4.63 7.61", "Ge 0.00 4.63 7.61", "Ge 2.00 8.08 7.61", "Ge 6.00 8.08 7.61", "Ge 5.99 1.16 7.61", "Ge 2.00 1.16 7.61", "Ge 10.00 1.16 7.61", "Ge -2.00 8.08 7.50", "Ge 4.00 9.24 6.80", "Ge 8.00 2.31 6.80", "Ge 0.00 2.31 6.80", "Ge 4.00 2.31 6.79", "Ge 2.00 5.77 6.79", "Ge 6.00 5.77 6.79", "Ge 0.01 9.25 6.78", "Ge -2.00 5.76 6.78", "Ge -4.02 9.25 6.78"]}, "run_times": ["r²SCAN+rVV10 relaxation of the starting surface in our DFT code, with other functionals' single points (72 atoms): 608 s on 16 vCPUs (AMD EPYC).", "r²SCAN+rVV10 relaxations of a gas in our DFT code, with other functionals' single points, 3 runs (2 atoms): 582 to 1,851 s each on 8 vCPUs (AMD EPYC).", "relaxations with the treatment undone, on the learned potential PET-MAD-S (1.6): 28 s on 16 vCPUs (Intel Xeon 6975P-C).", "r²SCAN+rVV10 relaxations of the surfaces that products leave behind, in our DFT code, with other functionals' single points, 3 runs (70 to 72 atoms): 3,005 to 3,853 s each on 16 vCPUs (AMD EPYC, AMD EPYC 9755).", "HSE06 single points in our DFT code, from r²SCAN+rVV10's states (70 atoms): 98 s on one H200.", "a look for atoms to remove, on the learned potential PET-MAD-S (1.6): 20 s on 16 vCPUs (Intel Xeon).", "basin hopping on the learned potentials PET-MAD-XS and PET-MAD-S (1.6), 2 runs (74 atoms): 505 to 778 s each on 16 vCPUs (AMD EPYC, Intel Xeon).", "r²SCAN+rVV10 relaxations of a coverage's candidates in our DFT code, with other functionals' single points (74 atoms): 4,391 s on 16 vCPUs (Intel Xeon).", "relaxations with a learned potential, and not DFT, 2 runs (74 atoms): 1 s each on one shared H100.", "HSE06 single points in our DFT code, from r²SCAN+rVV10's states, 2 runs (72 atoms): 52 to 96 s each on one H100."]}